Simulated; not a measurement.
{"formula": "SrCo2Al9", "space_group": "P6/mmm", "property": "relaxed structure and formation energy", "method": {"name": "r²SCAN", "program": "dft", "known_error": "On alloys and other crystals with few anions or none in our tests, it missed measured formation enthalpies by 0.05 eV per atom and volumes by 1.5% on average."}, "notes": ["A learned potential took the relaxation's first steps, and DFT finished it. No distortion of lower symmetry was looked for, except any that an order of spins or orbitals brings, so the crystal may be unstable against one.", "The hull is built from a list of measured and predicted phases of these elements, in the same method. Most of those were relaxed by a learned potential and then loosely by DFT, which in a few left the potential's cell as it was.", "In our tests the cohesive energies of 22 transition metals missed by 0.4 eV per atom on average, and a compound carries its elements' errors in proportion.", "The states at the Fermi level are averaged over about 0.1 eV.", "A label such as Al1 counts that element's sites, in the structure's order.", "Our list of phases has no other structure of this formula, so none was compared.", "r²SCAN puts the magnetic metals Cr, Fe and Co too low in energy beside many of their compounds, so one that has been made can seem unstable, most of all where that element is among its competing phases. In our tests, the formation energies of CoSb, Co₂P, Zr₂Co, HfCo₂, FeGe, FeSi and Cr₃Si lay about 0.1 to 0.2 eV per atom above measured ones, but those of Pt's alloys with Cr or Fe (CrPt₃, FePt, FePt₃ and Fe₃Pt) lay about as far below."], "values": {"formation_energy_eV_per_atom": -0.399, "energy_above_hull_meV_per_atom": 0, "cohesive_energy_eV_per_atom": 4.03, "band_gap_eV": 0.0, "states_at_fermi_level_per_eV_per_atom": 0.13, "unenhanced_sommerfeld_coefficient_mJ_per_K2_per_mol_of_atoms": 0.3, "density_g_per_cm3": 3.58, "volume_Å3_per_atom": 17.34, "magnetic_order": "none", "dimensions_of_bonding": 3, "is_polar": false, "nearest_neighbours_Å": {"Co–Al": 2.27, "Sr–Al": 3.52}, "neighbours": {"Sr": "18 Al (12 at 3.52 and 6 at 3.92 Å) and 2 Sr at 3.90 Å", "Co": "9 Al (3 at 2.27 and 6 at 2.53 Å)", "Al1": "2 Co at 2.27 Å (180° apart), 8 Al at 2.81 Å and 2 Sr at 3.92 Å [6 more Al at 3.90 to 3.92 Å]", "Al2": "2 Co at 2.53 Å (101° apart), 8 Al (2 at 2.78, 4 at 2.81 and 2 at 2.93 Å) and 2 Sr at 3.52 Å"}, "shortest_distances_of_other_pairs_Å": {"Co–Co": 3.9}, "lowest_mixture_of_other_formulas": [{"formula": "Co2Al5", "space_group": "P6_3/mmc", "share_of_atoms": 0.583, "formation_energy_eV_per_atom": -0.408, "structure_is_from": "the Materials Project"}, {"formula": "SrAl4", "space_group": "I4/mmm", "share_of_atoms": 0.417, "formation_energy_eV_per_atom": -0.26, "structure_is_from": "the Materials Project"}], "energy_above_that_mixture_meV_per_atom": -53}, "measured": ["The measured Debye temperature is 436 K, from the low-temperature heat capacity, on single crystals (Ryżyńska et al., Journal of Solid State Chemistry, 2020).", "The measured Sommerfeld coefficient is 4.99 mJ/K² per mole of formula units, at low temperatures, from the heat capacity, on single crystals (Ryżyńska et al., Journal of Solid State Chemistry, 2020).", "Measured: Sommerfeld coefficient 0.416 mJ/(K² mol of atoms) (at low temperatures, from the heat capacity, on single crystals).", "Measured: density 3.49 g/cm³ (single crystal, measured density)."], "structure": {"cell": {"a": 7.85, "c": 3.899}, "sites": [["Sr", "1a", 0, 0, 0], ["Co", "2c", "1/3", "2/3", 0], ["Al", "3f", 0.5, 0, 0], ["Al", "6m", 0.2152, 0.4304, 0.5]], "relaxed_in": "r²SCAN", "before_relaxation": {"source": "a calculated one from the Materials Project", "space_group": "P6/mmm", "cell": {"a": 7.843, "c": 3.897}, "sites": [["Sr", "1a", 0, 0, 0], ["Co", "2c", "1/3", "2/3", 0], ["Al", "3f", 0.5, 0, 0], ["Al", "6m", 0.2153, 0.4306, 0.5]]}}, "notes_on_the_results": {"notes": ["The formation energy is relative to fcc Sr (ferromagnetic in r²SCAN, unlike the real metal; the moments lower it by about 8 meV per atom), ferromagnetic fcc Co (lower in r²SCAN than its usual form) and fcc Al.", "The relaxed crystal is itself among the listed phases, one from the Materials Project, and the Materials Project or the COD lists a sample in its space group.", "No lower state came from starting with parallel spins."]}, "run_times": {"relaxation_and_ground_state": ["r²SCAN single point, 5 runs (12 atoms): from 4 s (225 k-points, light settings) to 18 s (225 k-points, spin-polarised, light settings) on 4 vCPUs, summing to 55 s.", "r²SCAN relaxation (12 atoms, 250 k-points, 5 steps): 12 s on 16 vCPUs (AMD EPYC).", "r²SCAN single point with band energies (12 atoms, 250 k-points, bands at 128 k-points): 7 s on 16 vCPUs (Intel Xeon).", "Together these used 8.7 vCPU-minutes."]}}